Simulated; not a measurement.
{"formula": "ZnGaAlO4", "space_group": "Imma", "property": "Seebeck coefficient against doping and temperature", "of": {"carriers": "holes"}, "method": {"name": "Boltzmann equation at a constant relaxation time, on HSE06's bands with spin–orbit coupling, as our own script fitted them to its levels and r²SCAN's", "program": "The DFT code and BoltzTraP2 26.3.1"}, "notes": ["BoltzTraP2 interpolated the bands from 420 k-points that symmetry leaves distinct, and misses further points near the edges by about 3 meV.", "Each mass is that of one parabolic band with as many holes and the same conductivity or Seebeck coefficient.", "The values without an axis are for grains of all orientations side by side.", "While one sign of carrier conducts, the coefficient depends on how the relaxation time changes with energy, and not on its length. The second set of values has scattering in proportion to the density of states, which in doped crystals missed measurements by more, nearly always falling short, and sometimes had the wrong sign.", "Doping only moves the Fermi level in the static crystal's bands, which is crude at 10²¹ per cm³. Phonon drag and polarons are left out, and whether the crystal can be so doped or so heated isn't calculated.", "The remaining notes are on the crystal's structure and ground state.", "The gap in r²SCAN is typically 20 to 30% too narrow, by our tests."], "caution": "Some of these results are doubtful; see the notes after them.", "values": {"net_doping_per_cm3": [1e+18, 1e+19, 1e+20, 1e+21], "seebeck_coefficient_microvolt_per_K": {"300 K": [758, 560, 366, 192], "600 K": [854, 655, 457, 263], "900 K": [900, 702, 504, 307]}, "seebeck_coefficient_with_scattering_by_density_of_states_microvolt_per_K": {"300 K": [619, 421, 230, 80], "600 K": [768, 570, 374, 193], "900 K": [852, 654, 456, 267]}, "seebeck_coefficient_by_axis_microvolt_per_K": {"a": {"300 K": [811, 613, 417, 227], "600 K": [876, 678, 480, 282], "900 K": [913, 714, 516, 318]}, "b": {"300 K": [724, 526, 333, 165], "600 K": [832, 633, 436, 243], "900 K": [885, 687, 488, 293]}, "c": {"300 K": [780, 583, 387, 201], "600 K": [862, 663, 465, 269], "900 K": [906, 707, 509, 312]}}, "conductivity_over_relaxation_time_1e18_per_ohm_m_s": {"300 K": [0.015, 0.15, 1.5, 13], "600 K": [0.0099, 0.099, 0.99, 9.4], "900 K": [0.0081, 0.081, 0.81, 7.9]}, "conductivity_over_relaxation_time_by_axis_1e18_per_ohm_m_s": {"a": {"300 K": [0.01, 0.1, 1.0, 11], "600 K": [0.0093, 0.093, 0.92, 9.1], "900 K": [0.0082, 0.082, 0.82, 8.1]}, "b": {"300 K": [0.023, 0.23, 2.2, 18], "600 K": [0.012, 0.12, 1.2, 11], "900 K": [0.0093, 0.093, 0.93, 8.9]}, "c": {"300 K": [0.011, 0.11, 1.1, 11], "600 K": [0.0081, 0.081, 0.81, 7.8], "900 K": [0.0068, 0.068, 0.68, 6.6]}}, "fermi_level_below_the_valence_band_top_eV": {"300 K": [-0.15, -0.09, -0.03, 0.04], "600 K": [-0.38, -0.26, -0.14, -0.02], "900 K": [-0.63, -0.45, -0.27, -0.09]}, "conductivity_mass_in_electron_masses": {"300 K": [1.9, 1.9, 1.9, 2.1], "600 K": [2.8, 2.8, 2.9, 3.0], "900 K": [3.5, 3.5, 3.5, 3.6]}, "seebeck_mass_in_electron_masses": {"300 K": [7.8, 7.8, 8.0, 8.9], "600 K": [8.1, 8.1, 8.1, 8.1], "900 K": [7.8, 7.8, 7.8, 7.7]}, "highest_power_factor_over_relaxation_time_1e10_W_per_m_K2_s": {"300 K": 48, "600 K": 65, "900 K": 74}, "doping_at_that_power_factor_per_cm3": {"300 K": 1e+21, "600 K": 1e+21, "900 K": 1e+21}, "seebeck_coefficient_at_that_power_factor_microvolt_per_K": {"300 K": 192, "600 K": 263, "900 K": 307}, "gap_of_these_bands_eV": 5.1}, "structure": {"cell": {"a": 5.76, "b": 5.835, "c": 8.22}, "sites": [["Zn", "4e", 0, 0.25, 0.6266], ["Ga", "4a", 0, 0, 0], ["Al", "4c", 0.25, 0.25, 0.25], ["O", "8h", 0, 0.0309, 0.2414], ["O", "8i", 0.2298, 0.25, 0.0176]], "relaxed_in": "r²SCAN", "starting_structure": "a calculated one from the Alexandria database"}, "ground_state": {"method": "r²SCAN", "program": "dft", "energy_above_hull_meV_per_atom": 8, "magnetic_order": "none"}, "notes_on_the_results": {"notes": ["The bands are r²SCAN's, corrected by a fit to HSE06's own levels at 60 k-points. Near the edges the fit misses a point that is left out of it by about 9 meV, on average.", "The bands have a gap of 5.10 eV, against a gap of 3.92 eV in r²SCAN with spin–orbit coupling.", "Within 0.3 eV of their top, the valence bands have maxima at a point near k = (0.46, 0, 0) (2 valleys), at a point near k = (0.22, 0.18, 0.4) (8 valleys, 0.05 eV lower), at Γ (one valley, 0.14 eV lower), at Γ (one valley, 0.18 eV lower) and further off at other points. Here k is in the reciprocal axes of the conventional cell. Valleys with a barrier of under 15 meV between them count as one.", "The highest power factor is sought among the dopings of 10¹⁷ to 10²¹ per cm³ that give the coefficient the carriers' own sign, and leave the Fermi level within 0.5 eV of the gap. At 300, 600 and 900 K it is still rising at one of those limits."], "on_the_method": {"known_error": "In our only tests with gaps over 1 eV in r²SCAN, on three oxides and TiCoSb, whose gaps reach 2.2 eV, it fell short of all 14 measured coefficients, typically by a third."}}, "run_times": {"this_property": ["r²SCAN+SOC single point with band energies, 7 runs (14 atoms, 4×4×4 k-mesh): from 9 s (bands at 10 k-points) to 27 s (bands at 137 k-points) on 16 vCPUs (AMD EPYC), summing to 1.9 min.", "Gaussian-process model of a hybrid's correction to the bands, 4 runs: 2 to 3 s each on 4 vCPUs (AMD EPYC), summing to 9 s.", "HSE06+SOC single point with band energies, 3 runs (14 atoms, 3×3×3 k-mesh, light settings): from 56 s to 75 s (both of those: bands at 16 k-points) on 16 vCPUs (AMD EPYC), summing to 3.4 min.", "BoltzTraP2, band interpolation and Boltzmann transport (14 atoms, 12 bands, 420 irreducible k-points): 7 s on 4 vCPUs (AMD EPYC).", "BoltzTraP2, band interpolation and search for valleys (14 atoms, 12 bands, 420 irreducible k-points): 4 s on 4 vCPUs (AMD EPYC).", "Together these used 87 vCPU-minutes."]}}